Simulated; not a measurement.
{"formula": "Mg14AgSn", "space_group": "P4/mmm", "property": "relaxed structure and formation energy", "method": {"name": "r²SCAN", "program": "dft", "known_error": "On alloys and other crystals with few anions or none in our tests, it missed measured formation enthalpies by 0.05 eV per atom and volumes by 1.5% on average. Its competing phases and elements may have used any of our builds. Put on one zero, their energies agreed within 0.13 meV per atom in nine of ten, but about one magnetic run in fifty ended in another state."}, "notes": ["A learned potential took the relaxation's first steps, and DFT finished it. No distortion of lower symmetry was looked for, except any that an order of spins or orbitals brings, so the crystal may be unstable against one.", "The values with spin–orbit coupling rest on a further run, with no atom moved. All the others leave it out.", "The hull is built from a list of measured and predicted phases of these elements, in the same method. Most of those were relaxed by a learned potential and then loosely by DFT, which in a few left the potential's cell as it was.", "In our tests the cohesive energies of 22 transition metals missed by 0.4 eV per atom on average, and a compound carries its elements' errors in proportion.", "The states at the Fermi level are averaged over about 0.1 eV.", "A label such as Mg1 counts that element's sites, in the structure's order.", "The formation energy is relative to hcp Mg, fcc Ag and grey Sn.", "Our list of phases has no other structure of this formula, so none was compared.", "r²SCAN puts grey tin, the reference for Sn, about 0.1 eV per atom too far below white tin, the metal (against the real difference in Mehl et al., arXiv:2010.07168). So a metal's formation energy can be about 0.1 eV too high for each Sn atom, as our fit to measured intermetallics also finds, with a wide scatter. That changes its energy above the hull only where elemental Sn is a competing phase."], "structure": {"cell": {"a": 6.291, "c": 8.864}, "sites": [["Mg", "1a", 0, 0, 0], ["Mg", "1c", 0.5, 0.5, 0], ["Mg", "2e", 0, 0.5, 0.5], ["Mg", "2f", 0, 0.5, 0], ["Mg", "8r", 0.2451, 0.2451, 0.2596], ["Ag", "1b", 0, 0, 0.5], ["Sn", "1d", 0.5, 0.5, 0.5]], "relaxed_in": "r²SCAN", "before_relaxation": {"source": "a calculated one from the Alexandria database", "space_group": "P4/mmm", "cell": {"a": 6.471, "c": 8.558}, "sites": [["Mg", "1a", 0, 0, 0], ["Mg", "1c", 0.5, 0.5, 0], ["Mg", "2e", 0, 0.5, 0.5], ["Mg", "2f", 0, 0.5, 0], ["Mg", "8r", 0.2436, 0.2436, 0.2569], ["Ag", "1b", 0, 0, 0.5], ["Sn", "1d", 0.5, 0.5, 0.5]]}}, "values": {"formation_energy_eV_per_atom": -0.031, "energy_above_hull_meV_per_atom": 52, "cohesive_energy_eV_per_atom": 1.91, "band_gap_eV": 0.0, "states_at_fermi_level_per_eV_per_atom": 0.39, "unenhanced_sommerfeld_coefficient_mJ_per_K2_per_mol_of_atoms": 0.91, "density_g_per_cm3": 2.68, "volume_Å3_per_atom": 21.92, "magnetic_order": "none", "formation_energy_with_spin_orbit_eV_per_atom": -0.031, "band_gap_with_spin_orbit_eV": 0.0, "states_at_fermi_level_with_spin_orbit_per_eV_per_atom": 0.39, "dimensions_of_bonding": 3, "is_polar": false, "nearest_neighbours_Å": {"Mg–Ag": 3.05, "Mg–Mg": 3.08, "Mg–Sn": 3.11}, "neighbours": {"Mg1 and Mg4": "12 Mg at 3.15 to 3.20 Å [cuboctahedron]", "Mg2": "12 Mg (4 at 3.15 and 8 at 3.23 Å) [cuboctahedron]", "Mg3": "8 Mg at 3.08 Å, 2 Ag at 3.15 Å and 2 Sn at 3.15 Å [cuboctahedron]", "Mg5": "1 Ag at 3.05 Å, 10 Mg at 3.08 to 3.23 Å and 1 Sn at 3.11 Å [cuboctahedron]", "Ag": "12 Mg (8 at 3.05 and 4 at 3.15 Å) [cuboctahedron]", "Sn": "12 Mg (8 at 3.11 and 4 at 3.15 Å) [cuboctahedron]"}, "lowest_mixture_of_other_formulas": [{"formula": "Mg", "share_of_atoms": 0.518}, {"formula": "Mg26Ag7", "space_group": "Fm-3", "share_of_atoms": 0.295, "formation_energy_eV_per_atom": -0.117, "structure_is_from": "the Materials Project"}, {"formula": "Mg2Sn", "space_group": "Fm-3m", "share_of_atoms": 0.188, "formation_energy_eV_per_atom": -0.26, "structure_is_from": "the Materials Project"}], "energy_above_that_mixture_meV_per_atom": 52}, "notes_on_the_results": {"notes": ["The relaxed crystal is itself among the listed phases, one from Alexandria.", "No moments survive from a start with parallel spins."]}, "run_times": {"relaxation_and_ground_state": ["The learned potential PET-MAD, first guess at the structure, which DFT may not use (16 atoms): 9 s on 4 vCPUs (Intel Xeon).", "r²SCAN single point, 3 runs (16 atoms): from 10 s (96 k-points, light settings) to 18 s (96 k-points, spin-polarised, light settings) on 4 vCPUs (AMD EPYC), summing to 44 s.", "r²SCAN single point (16 atoms, 640 k-points): 15 s on 16 vCPUs (AMD EPYC).", "r²SCAN relaxation (16 atoms, 108 k-points, 4 steps): 13 s on 16 vCPUs (AMD EPYC).", "r²SCAN single point with band energies (16 atoms, 150 k-points, bands at 72 k-points): 11 s on 16 vCPUs (AMD EPYC).", "r²SCAN single point with density of states (16 atoms, 64 k-points, 512-point k-mesh for the density of states): 11 s on 16 vCPUs (AMD EPYC).", "r²SCAN+SOC single point with density of states (16 atoms, 64 k-points, 512-point k-mesh for the density of states): 31 s on 16 vCPUs (AMD EPYC).", "Together these used 25 vCPU-minutes."]}}